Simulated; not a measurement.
{"formula": "V4GeAsN2", "space_group": "P-6m2", "property": "electric field gradients and quadrupole couplings", "method": {"name": "r²SCAN", "program": "dft", "known_error": "In our tests on 74 crystals, none a known magnet or with a U, 83 quadrupole couplings lay typically 10% from the measured ones, but small ones can be far off, and in four salts with nearly degenerate d orbitals Fe's Mössbauer splittings were mostly 1.6 to 3 times too large."}, "notes": ["The gradients are for atoms at rest. Vzz is the tensor's principal value of largest size. A coupling is the size of eQVzz/h, for the isotope's tabulated quadrupole moment Q (Stone, IAEA, INDC(NDS)-0833, 2021). A site's number counts its element's sites in the structure's order.", "The gradients are those of the magnetic state, whose order, uneven filling of the orbitals or slight distortion can give a site a gradient or an asymmetry that the structure's symmetry forbids. Where it makes a site's atoms differ, the largest is given. An NQR line leaves out the hyperfine field of that order, which would split it.", "The remaining notes are on the crystal's structure and ground state.", "r²SCAN can give a metal moments that are too large, or that the real one lacks, and can choose the wrong order."], "caution": "Some of these results are doubtful; see the notes after them.", "values": {"sites": {"V1": {"Vzz_1e21_V_per_m2": -1.26, "asymmetry": 0.0, "isotope": "51V", "quadrupole_coupling_size_MHz": 1.58, "highest_NQR_line_MHz": 0.34}, "V2": {"Vzz_1e21_V_per_m2": -0.87, "asymmetry": 0.0, "isotope": "51V", "quadrupole_coupling_size_MHz": 1.09, "highest_NQR_line_MHz": 0.233}, "Ge": {"Vzz_1e21_V_per_m2": -19.7, "asymmetry": 0.0, "isotope": "73Ge", "quadrupole_coupling_size_MHz": 93.2, "highest_NQR_line_MHz": 15.5}, "As": {"Vzz_1e21_V_per_m2": -11.9, "asymmetry": 0.0, "Vzz_axis": "along c", "isotope": "75As", "quadrupole_coupling_size_MHz": 89.1, "highest_NQR_line_MHz": 44.6}, "N": {"Vzz_1e21_V_per_m2": 0.03}}}, "structure": {"cell": {"a": 3.052, "c": 11.802}, "sites": [["V", "2g", 0, 0, 0.3425], ["V", "2h", "1/3", "2/3", 0.1695], ["Ge", "1a", 0, 0, 0], ["As", "1d", "1/3", "2/3", 0.5], ["N", "2i", "2/3", "1/3", 0.255]], "relaxed_in": "r²SCAN", "starting_structure": "a calculated one from the Open Quantum Materials Database"}, "ground_state": {"method": "r²SCAN", "program": "dft", "energy_above_hull_meV_per_atom": 103, "magnetic_order": "ferrimagnetic"}, "notes_on_the_results": {"notes": ["By Löwdin's projections, As's p orbital along the axis of Vzz holds 1.39 electrons, and the two across it 1.18 each on average. These counts move charge from anions to cations, so they compare only between sites with like neighbours, and to about 0.03 electron. In our tests such counts followed large changes of a gradient, but not always those of about 10%.", "At V1, V2, Ge and N, a coarser mesh of k-points may change the gradient by up to a quarter, or by 0.04 × 10²¹ V/m² where it is small.", "At N the asymmetry comes out as 0.00, and 14N's coupling and highest NQR line as 0.016 and 0.012 MHz. Only Vzz is given as a value, and it shows only that the gradient is near zero, since in a metal so small a one may be mostly the k-mesh's noise."]}, "run_times": {"this_property": ["r²SCAN single point with electric field gradients, 2 runs (8 atoms, spin-polarised): 43 s (2,646 k-points) and 69 s (5,103 k-points) on 16 vCPUs (AMD EPYC).", "r²SCAN single point (8 atoms, 1,280 k-points, spin-polarised): 83 s on 4 vCPUs (AMD EPYC).", "Together these used 35 vCPU-minutes."]}}